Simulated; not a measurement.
{"formula": "Ca4Ag", "space_group": "I-42d", "property": "relaxed structure and formation energy", "method": {"name": "r²SCAN", "program": "dft", "known_error": "On alloys and other crystals with few anions or none in our tests, it missed measured formation enthalpies by 0.05 eV per atom and volumes by 1.5% on average. Its competing phases and elements may have used any of our builds. Put on one zero, their energies agreed within 0.13 meV per atom in nine of ten, but about one magnetic run in fifty ended in another state."}, "notes": ["A learned potential took the relaxation's first steps, and DFT finished it. No distortion of lower symmetry was looked for, except any that an order of spins or orbitals brings, so the crystal may be unstable against one.", "In our tests the cohesive energies of 22 transition metals missed by 0.4 eV per atom on average, and a compound carries its elements' errors in proportion.", "The states at the Fermi level are averaged over about 0.1 eV."], "structure": {"cell": {"a": 9.571, "c": 8.194}, "sites": [["Ca", "16e", 0.0338, 0.1983, 0.3384], ["Ag", "4a", 0, 0, 0]], "relaxed_in": "r²SCAN", "before_relaxation": {"source": "a calculated one from the Alexandria database", "space_group": "I-42d", "cell": {"a": 9.638, "c": 8.007}, "sites": [["Ca", "16e", 0.0407, 0.1992, 0.3421], ["Ag", "4a", 0, 0, 0]]}}, "values": {"formation_energy_eV_per_atom": null, "cohesive_energy_eV_per_atom": 2.34, "band_gap_eV": 0.0, "states_at_fermi_level_per_eV_per_atom": 0.78, "unenhanced_sommerfeld_coefficient_mJ_per_K2_per_mol_of_atoms": 1.84, "density_g_per_cm3": 2.37, "volume_Å3_per_atom": 37.53, "magnetic_order": "ferrimagnetic", "kind_of_order_is_decided_in_this_method": true, "net_moment_μB_per_formula_unit": 0.14, "dimensions_of_bonding": 3, "is_polar": false, "nearest_neighbours_Å": {"Ca–Ag": 3.0}, "neighbours": {"Ca": "2 Ag at 3.00 and 3.38 Å and 6 Ca at 3.64 to 3.96 Å", "Ag": "8 Ca (4 at 3.00 and 4 at 3.38 Å) [distorted triangular dodecahedron]"}, "energy_above_hull_meV_per_atom": null}, "notes_on_the_results": {"notes": ["The energy above the hull has no value, since the competing phases weren't searched for spins that no one atom holds, which could lower them too. Nor were the elements, so the formation energy, which such spins could change by much of its size, has no value either. Another structure of this formula, one from Alexandria in space group P-1, lies 9 meV per atom below the crystal's state without spin.", "The spin density's absolute value adds up to 1.40 μB per formula unit, and the moments within atomic spheres, without their signs, to 0.04. Before it's relaxed, this state lies 4.7 meV per atom below the one without spin, and 5.2 on a finer k-mesh. DFT often gives a metal weak moments that the real one lacks, so this one's may not be real."]}, "run_times": {"relaxation_and_ground_state": ["The learned potential PET-MAD, first guess at the structure, which DFT may not use (10 atoms): 16 s on 4 vCPUs (Intel Xeon).", "r²SCAN single point, 7 runs (10 atoms): from 13 s (5×5×5 k-mesh, light settings) to 2.5 min (5×5×5 k-mesh, spin-polarised, light settings) on 4 vCPUs (Intel Xeon), summing to 11 min.", "r²SCAN single point, 3 runs (10 atoms, 5×5×5 k-mesh, spin-polarised, light settings): 32 to 99 s each on 16 vCPUs, summing to 3.3 min.", "r²SCAN relaxation, 2 runs (10 atoms): 10 s (256 k-points, 4 steps) and 33 s (5×5×5 k-mesh, spin-polarised, 7 steps) on 16 vCPUs (AMD EPYC).", "r²SCAN single point, 16 runs: from 19 s (10 atoms, 4×4×4 k-mesh, light settings) to 12 min (10 atoms, 576 k-points, spin-polarised) on 4 vCPUs (Intel Xeon), summing to 55 min.", "r²SCAN relaxation (10 atoms, 256 k-points, spin-polarised, 4 steps): 4.4 min on 4 vCPUs (Intel Xeon).", "r²SCAN single point with band energies (10 atoms, 256 k-points, bands at 66 k-points, spin-polarised): 8.0 min on 4 vCPUs (Intel Xeon).", "Together these used 6.3 vCPU-hours."]}}